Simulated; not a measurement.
{"formula": "ZrAg", "space_group": "P4/nmm", "property": "relaxed structure and formation energy", "method": {"name": "r²SCAN", "program": "dft", "known_error": "On alloys and other crystals with few anions or none in our tests, it missed measured formation enthalpies by 0.05 eV per atom and volumes by 1.5% on average."}, "notes": ["A learned potential took the relaxation's first steps, and DFT finished it. No distortion of lower symmetry was looked for, except any that an order of spins or orbitals brings, so the crystal may be unstable against one.", "The hull is built from a list of measured and predicted phases of these elements, in the same method. Most of those were relaxed by a learned potential and then loosely by DFT, which in a few left the potential's cell as it was.", "In our tests the cohesive energies of 22 transition metals missed by 0.4 eV per atom on average, and a compound carries its elements' errors in proportion.", "The states at the Fermi level are averaged over about 0.1 eV.", "The formation energy is relative to ω-Zr (lower in r²SCAN than its usual form) and fcc Ag."], "values": {"formation_energy_eV_per_atom": -0.123, "energy_above_hull_meV_per_atom": 0, "cohesive_energy_eV_per_atom": 4.4, "band_gap_eV": 0.0, "states_at_fermi_level_per_eV_per_atom": 0.55, "unenhanced_sommerfeld_coefficient_mJ_per_K2_per_mol_of_atoms": 1.29, "density_g_per_cm3": 8.26, "volume_Å3_per_atom": 20.0, "magnetic_order": "none", "dimensions_of_bonding": 3, "is_polar": false, "nearest_neighbours_Å": {"Ag–Ag": 2.88, "Zr–Ag": 2.94}, "neighbours": {"Zr": "6 Ag (4 at 2.94, 1 at 3.10 and 1 at 3.51 Å) and 8 Zr (4 at 3.11 and 4 at 3.48 Å)", "Ag": "4 Ag at 2.88 Å and 6 Zr (4 at 2.94, 1 at 3.10 and 1 at 3.51 Å) [4 more Ag at 3.48 Å]"}, "lowest_mixture_of_other_formulas": [{"formula": "Zr3Ag4", "space_group": "I4/mmm", "share_of_atoms": 0.7, "formation_energy_eV_per_atom": -0.096, "structure_is_from": "Alexandria"}, {"formula": "Zr2Ag", "space_group": "I4/mmm", "share_of_atoms": 0.3, "formation_energy_eV_per_atom": -0.097, "structure_is_from": "the Materials Project"}], "energy_above_that_mixture_meV_per_atom": -27}, "measured": ["Measured at an unlisted temperature: a = 3.468 Å and c = 6.603 Å (Acta Chemica Scandinavica, 1952; COD 1509569). The relaxed volume is 0.8% larger. In the measured cell, the relaxed fractional coordinates put every atom within 0.06 Å of its measured place.", "Measured: volume 19.85 Å³/atom (diffraction)."], "structure": {"origin_choice": 2, "cell": {"a": 3.48, "c": 6.607}, "sites": [["Zr", "2c", 0.25, 0.25, 0.1443], ["Ag", "2c", 0.25, 0.25, 0.6128]], "relaxed_in": "r²SCAN", "before_relaxation": {"source": "a measured one from the Crystallography Open Database", "space_group": "P4/nmm", "origin_choice": 2, "cell": {"a": 3.468, "c": 6.603}, "sites": [["Zr", "2c", 0.25, 0.25, 0.145], ["Ag", "2c", 0.25, 0.25, 0.605]]}}, "notes_on_the_results": {"notes": ["Learned potentials relaxed some other structures of this formula and put them higher, and DFT didn't calculate them. The nearest is in space group Cmcm, and is estimated to lie about 120 meV per atom higher.", "The relaxed crystal is itself among the listed phases, one from the Materials Project, and the Materials Project or the COD lists a sample in its space group.", "No lower state came from starting with parallel spins."]}, "run_times": {"relaxation_and_ground_state": ["r²SCAN single point, 4 runs (4 atoms): from 4 s (384 k-points, light settings) to 16 s (384 k-points, spin-polarised, light settings) on 4 vCPUs, summing to 42 s.", "r²SCAN relaxation (4 atoms, 486 k-points, 5 steps): 13 s on 4 vCPUs (AMD EPYC).", "r²SCAN relaxation (4 atoms, 2,700 k-points, 6 steps): 12 s on 16 vCPUs (AMD EPYC).", "r²SCAN single point with band energies (4 atoms, 512 k-points, bands at 256 k-points): 6 s on 4 vCPUs (AMD EPYC).", "Together these used 7.3 vCPU-minutes."]}}